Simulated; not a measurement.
{"formula": "Ag2SnTe2Se", "space_group": "Cmc2_1", "property": "point defect", "of": {"defect": "Se vacancy"}, "method": {"name": "HSE06 supercell at one k-point, with the atoms held where r²SCAN+rVV10 left them after a search in PBEsol, and corrected for its size", "program": "VASP 6.6.1, with our DFT code for the band gap and the permittivities, and pydefect 0.10.1 for the correction", "known_error": "Seven anion vacancies' levels were 0.5 eV from measured ones on average."}, "notes": ["Charges from +2 to −2 were calculated, in a supercell of 48 atoms whose images lie 10.5 Å apart. There, at one mean-value k-point, away from Γ, VASP relaxed twelve defect structures with PBEsol, and then, with r²SCAN+rVV10, the best at each charge that the defect held. A relaxation stops, often at its first step in the second functional, once it is predicted to gain under 4 meV more in the first or 8 meV in the second, and that gain is counted. One that runs out of steps may have up to 50 meV left. The size correction (after Kumagai and Oba) uses a static permittivity of 12.0 to 14.3 by axis, from our DFT code's perturbation theory with r²SCAN. That functional gives this crystal a direct gap of only 0.20 eV, so the permittivity is a rough one, from a coarse k-mesh that avoids the points of high symmetry.", "The remaining notes are on the crystal's structure and ground state.", "The ground state's two gaps alone don't show whether spin–orbit coupling has inverted the bands.", "r²SCAN+rVV10 puts Cu's and Ag's filled d levels too high, so such a compound's gap is typically 0.6 to 1.1 eV too narrow, and can close."], "caution": "Some of these results are doubtful; see the notes after them.", "structure": {"cell": {"a": 13.449, "b": 7.629, "c": 7.246}, "sites": [["Ag", "8b", 0.1559, 0.1683, 0], ["Sn", "4a", 0, 0.3402, 0.494], ["Te", "8b", 0.1681, 0.1746, 0.379], ["Se", "4a", 0, 0.3385, 0.8631]], "relaxed_in": "r²SCAN+rVV10", "starting_structure": "a calculated one from the Alexandria database"}, "values": {"host_band_gap_eV": 0.54, "stable_charges": [0, -1, -2], "transition_levels": [{"charges": "0/-1", "above_valence_band_eV": null, "below_conduction_band_eV": null}, {"charges": "-1/-2", "above_valence_band_eV": null, "below_conduction_band_eV": null}]}, "ground_state": {"method": "r²SCAN+rVV10", "program": "our DFT code", "energy_above_hull_meV_per_atom": 58, "magnetic_order": "none"}, "notes_on_the_results": {"notes": ["VASP then ran HSE06 on three of the defect's structures and on the perfect cell, with the atoms held. Those are the states that were stable in r²SCAN or might become so, and the hybrid hasn't tested any other charge. The valence-band top is the perfect cell's highest level, moved by r²SCAN's step from its k-point to the true top, and the gap of 0.5 eV is HSE06's by our DFT code. These values leave out spin–orbit coupling, which narrows the ground state's gap by 0.09 eV.", "A carrier is widely spread in the hybrid. In so small a cell its exchange with itself and the size correction then make its level too deep, so that isn't settled. In our tests such acceptors came out 0.15 to 0.35 eV deeper than measured.", "As the Fermi level rises through the gap, the defect's charge goes from 0 to −1, then −2. (0/−1) isn't settled, and came out 0.28 eV above the valence-band top and 0.26 eV below the conduction-band bottom. (−1/−2) isn't settled, and came out 0.48 eV above the valence-band top and 0.06 eV below the conduction-band bottom. No positive state was found to be stable in the gap.", "Counting from the valence-band top, the study from r²SCAN+rVV10's energies, in the same gap, has (0/−1) at 0.11 eV; (−1/−2) at 0.22 eV.", "At a charge of 0, its 2 nearest Sn (at first 2.63 to 2.67 Å away) move about 0.5 Å inwards, and its 2 nearest Ag (at first 2.66 Å away) move about 0.6 Å outwards. At a charge of −1, with one unpaired electron and 63% of the atoms' spin on two Sn, four Te and one Se, its 2 nearest Sn (at first 2.63 to 2.67 Å away) move about 0.55 Å inwards, and its 2 nearest Ag (at first 2.66 Å away) move about 0.6 Å outwards. At a charge of −2, its 2 nearest Sn (at first 2.63 to 2.67 Å away) move by 0.5 to 0.8 Å inwards, and its 2 nearest Ag (at first 2.66 Å away) move about 0.5 Å outwards.", "At a charge of 0 and −1 a carrier has a wide orbital, which in so small a cell gains up to 0.09 eV too much by exchange with itself, so it may be bound that much less.", "That near the conduction-band bottom, and at so high a charge, (−1/−2) may not lie in the gap at all, given the error of the correction for the cell's size."]}, "run_times": {"this_property": ["Our DFT code, r²SCAN single point, 2 runs (12 atoms): 32 s (36 k-points) and 43 s (5×5×5 k-mesh) on 4 vCPUs (Intel Xeon).", "Our DFT code, r²SCAN single point with band energies, 2 runs (12 atoms, 72 k-points): 37 s (bands at 11 k-points) and 3.5 min (bands at 76 k-points) on 4 vCPUs.", "Our DFT code, HSE06 single point with band energies, 2 runs (12 atoms, 48 k-points): 4.6 min (bands at 2 k-points) and 5.1 min (bands at 4 k-points) on 16 vCPUs (AMD EPYC).", "Our DFT code, HSE06 single point (12 atoms, 48 k-points): 3.4 min on 16 vCPUs (AMD EPYC).", "Our DFT code, r²SCAN single point with band energies (12 atoms, 64 k-points, bands at 4 k-points): 21 s on 4 vCPUs (AMD EPYC).", "Our DFT code, r²SCAN DFPT permittivity and Born charges with their ground state (12 atoms, 3×3×3 k-mesh): 3.4 min on 16 vCPUs (AMD EPYC).", "Our DFT code, r²SCAN DFPT Γ-point phonons with their ground state (12 atoms, 3×3×3 k-mesh): 40 min on 16 vCPUs (AMD EPYC).", "pydefect, finite-size charge corrections, 13 runs: 2 to 3 s each on 4 vCPUs (AMD EPYC), summing to 28 s.", "Its runs, timed or not, include those on the perfect crystal, and the semilocal search for the defect's structures."]}}